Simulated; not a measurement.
{"formula": "MoSeS", "space_group": "P6_3mc", "property": "band gap's change with temperature", "method": {"name": "the non-adiabatic theory of Allen, Heine and Cardona, with r²SCAN's electrons and harmonic phonons from displaced atoms in a supercell", "program": "VASP 6.6.1, with our DFT code for the Born charges, the electronic permittivity and the expansion's effect on the gap; UPET 0.3.1 for the learned potentials; phonopy 4.13.0 to test the phonons; and our own scripts for the force constants, the longest polar waves, Fröhlich's estimate and the expansion", "known_error": "In our tests on tetrahedral group IV, III–V and II–VI semiconductors, 12 slopes near 300 K were typically 12% off measurement, mostly too gentle, and 15 zero-point shifts 40% off (most against the values in Miglio et al., arXiv:2011.12765), mostly too large in size, but other crystals may err far more: in LiH the method missed nearly all of the gap's measured fall from 0 to 300 K."}, "notes": ["Each shift, and each change of the cell, is from the static crystal, whose atoms are at rest. A band edge's shift is positive upward in energy. The edges' wave vectors are the ground state's, and a real or warm crystal may order its valleys otherwise. Excitons, spin–orbit coupling and the phonons' anharmonicity are left out.", "The thermal expansion is by the quasi-harmonic approximation to first order, in the learned potential PET-OMAD, on a structure that the potential relaxed and DFT didn't. Its strains are put on the cell that is given, and DFT gives their effect on the gap.", "That expansion may be far off, as the learned potential that gives it has no dispersion, which layers, chains and molecules need.", "The phonons were calculated in one supercell, of 54 atoms and with one wave vector for its electrons, and interpolated to a mesh of 22×22×6, with a correction for longer polar waves.", "The vibrations are calculated without rVV10, in the cell that was relaxed with it.", "In our tests on layered HfS₂ and MoSe₂, the gap's fall from 0 to 300 K at a fixed lattice was a fifth and a half of the measured one (PMC9502516 and PMC8978178), and the expansion made both misses larger.", "Fröhlich's binding, αħω, is what the field of the polar phonons alone would give a carrier at its band edge, and is only for comparison. Its mass is the square of the mean of √m over directions and over the edge's bands, a polar phonon's energy from the edge.", "A band edge's k is in the reciprocal vectors of the cell that is given."], "caution": "Some of these results are doubtful; see the notes after them.", "values": {"slope_at_300_K_meV_per_K": null, "zero_point_shift_meV": null, "shift_at_300_K_meV": null, "change_from_0_to_300_K_meV": null, "band_gap_at_300_K_in_r²SCAN+rVV10_eV": null, "by_vibrations_at_a_fixed_lattice": {"slope_at_300_K_meV_per_K": -0.17, "zero_point_shift_meV": -34, "shift_at_300_K_meV": -64}, "valence_edge_at_a_fixed_lattice": {"at": "Γ", "slope_at_300_K_meV_per_K": 0.0, "zero_point_shift_meV": 4, "shift_at_300_K_meV": 3}, "conduction_edge_at_a_fixed_lattice": {"at": "a point near k = (0.18, 0.18, 0)", "slope_at_300_K_meV_per_K": -0.17, "zero_point_shift_meV": -30, "shift_at_300_K_meV": -62}, "frohlich_coupling": {"hole": 0.027, "electron": 0.023}, "frohlich_binding_meV": {"hole": 1, "electron": 1}, "frohlich_mass_m_e": {"hole": 0.83, "electron": 0.62}, "mean_electronic_permittivity": 12.4, "mean_static_permittivity": 12.7, "mean_polar_phonon_meV": 35, "mean_phonon_meV": 31, "rms_displacement_along_one_axis_pm": {"S": {"0 K": 4.5, "300 K": 7.5}, "Se": {"0 K": 3.7, "300 K": 7.3}, "Mo": {"0 K": 3.2, "300 K": 6.4}}}, "structure": {"cell": {"a": 3.238, "c": 12.733}, "sites": [["Mo", "2b", "1/3", "2/3", 0], ["Se", "2b", "1/3", "2/3", 0.367], ["S", "2b", "1/3", "2/3", 0.6195]], "relaxed_in": "r²SCAN+rVV10", "starting_structure": "a calculated one from the Open Quantum Materials Database"}, "ground_state": {"method": "r²SCAN+rVV10", "program": "our DFT code", "energy_above_hull_meV_per_atom": 6, "band_gap_eV": 0.93, "magnetic_order": "none"}, "notes_on_the_results": {"notes": ["The expansion changes the volume by +0.42% at 0 K and +1.06% at 300 K, by which temperature it has changed a by +0.24% and c by +0.58%.", "That would move the gap by +7 meV at 0 K and +24 meV at 300 K, with a slope of +0.071 meV/K.", "With that expansion the gap's shifts at 0 and 300 K would be −27 and −40 meV, with a slope of −0.097 meV/K. Those totals are too unsure to be among the values, and the shifts at a fixed lattice aren't those of a real crystal.", "Halving that mesh moves the shifts at 0 and 300 K by 2 and 1 meV, and the slope by 0.02 meV/K.", "In VASP's runs for the vibrations, the gap between the wave vectors of the ground state's edges is 0.95 eV before any shift.", "The modes that slide and bend the layers are therefore rough, and so is the slope, which they feed.", "The remaining notes are on the crystal's structure and ground state.", "At its size, the gap in r²SCAN+rVV10 is typically 20 to 40% too narrow, by our tests, and can be under half the real one."]}, "run_times": {"this_property": ["Our DFT code, r²SCAN single point (6 atoms, 243 k-points): 7 s on 4 vCPUs (AMD EPYC).", "Our DFT code, r²SCAN DFPT permittivity and Born charges with their ground state (6 atoms, 243 k-points, further k-points of its own for the field's response): 13 s on 4 vCPUs (AMD EPYC).", "The learned potential PET-OMAD, relaxation, and quasi-harmonic phonons in supercells (6-atom unit cell): 49 s on 4 vCPUs (Intel Xeon).", "Our DFT code, r²SCAN+rVV10 single point, 4 runs (6 atoms, 432 k-points): 8 to 11 s each on 4 vCPUs (AMD EPYC), summing to 39 s.", "Our DFT code, r²SCAN+rVV10 single point with band energies, 8 runs (6 atoms, 300 k-points): from 6 s (bands at 1 k-point) to 14 s (bands at 47 k-points) on 4 vCPUs (AMD EPYC), summing to 82 s."]}}